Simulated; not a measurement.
{"formula": "ErMn2", "space_group": "P6_3/mmc", "property": "surface energy and work function", "of": {"face": "(1 0 -1 1)", "terminations": ["Mn, with Mn at 0.42 Å and ErMn at 0.76 Å beneath it as cut", "Er, with Er at 0.68 Å and 2 Mn at 1.35 Å beneath it as cut"]}, "method": {"name": "r²SCAN on a slab", "program": "our DFT code", "known_error": "In our r²SCAN tests on four faces of Fe and Ni, work functions were 0.25 to 1.0 eV too low, and Fe's mean surface energy matched measurement; other magnets' are untested."}, "notes": ["The slab was started in the crystal's magnetic order, and no other was tried at the face.", "The surface stress is rough: in our test on one face of a metal, it went from 0.8 to 1.9 N/m with the mesh and the thickness.", "The moments are sizes, for each element's outermost atoms, however deep those lie. Each is within a sphere whose radius is about 0.4 of its atom's shortest bond, so a change in that bond at the face changes the value by that alone.", "The slab's two sides differ, so its energy and stress are their means, and any pair of numbers is in the order of the terminations.", "The slab is bare and stoichiometric. A learned potential (PET-OMat) chose its cut and starting positions, from which r²SCAN relaxed it, with its middle held. A reconstruction may have been missed, and no other thickness was tried.", "The remaining notes are on the crystal's structure and ground state.", "A real form can lie above another if it is made at high pressure or temperature. DFT can also misrank two forms, as r²SCAN puts rutile above anatase, and hcp Co above bcc.", "Er is calculated as trivalent, with its 4f electrons held in the core, so their moment and levels are left out. Its PAW file is pslibrary's, regenerated with an added f projector that was set by agreement with VASP.", "r²SCAN can give a metal moments that are too large, or that the real one lacks, and can choose the wrong order.", "r²SCAN's large moments on Mn made several metals' volumes over 5% too large in our tests."], "caution": "The crystal's structure or ground state is in some doubt; see the notes after the results.", "structure": {"cell": {"a": 5.479, "c": 8.979}, "sites": [["Er", "4f", "1/3", "2/3", 0.0622], ["Mn", "2a", 0, 0, 0], ["Mn", "6h", 0.8322, 0.6644, 0.25]], "relaxed_in": "r²SCAN", "starting_structure": "a measured one from the Crystallography Open Database", "slab": {"atoms": 72, "thickness_A": 12.6, "surface_cell": {"a": 10.53, "b": 10.93, "gamma": 74.7}}}, "values": {"mean_surface_energy_J_per_m2": 1.59, "work_function_eV": [3.48, 2.72], "mean_tensile_surface_stress_averaged_over_directions_N_per_m": 0.8, "outer_atoms_move_out_from_slab_middle_A": [{"Mn": -0.16}, {"Er": -0.11}], "moment_within_spheres_of_topmost_atoms_μB": [{"Mn": 4.11}, {"Mn": 3.85}], "their_moment_within_spheres_in_the_crystal_μB": [{"Mn": 3.83}, {"Mn": 3.82}]}, "ground_state": {"method": "r²SCAN", "program": "our DFT code", "energy_above_hull_meV_per_atom": 11, "magnetic_order_without_4f_moments": "antiferromagnetic"}, "notes_on_the_results": {"notes": ["The cut breaks 34.2 Er–Mn (3.15 to 3.31 Å), 12.6 Mn–Mn (2.72 to 2.81 Å) and 9.0 Er–Er (3.35 to 3.37 Å) bonds per nm², for the two new faces together.", "Another cut of this face gives 1.57 J/m², as the mean of its two sides.", "The remaining notes are on the crystal's structure and ground state.", "Its volume ends 12% larger than in the measured structure from which it began, which is beyond the usual error.", "The crystal lies 11 meV per atom above another structure of this formula, one from the Materials Project in space group Fd-3m.", "A non-collinear magnetic order, of which none was calculated, is likely to be lower.", "In its magnetic order, a distortion strains the crystal by up to 0.5% and shifts atoms by up to 0.10 Å, which is averaged out in the structure that is given."]}, "run_times": {"this_property": ["The learned potential PET-OMat, first guess at the structure, which DFT may not use (24 atoms): 9 s on 4 vCPUs (Intel Xeon).", "The learned potential PET-OMat, screening and relaxations of candidate slabs, 3 runs (at most 96 atoms): from 61 s (1 face) to 2.3 min (8 faces) on 16 vCPUs (Intel Xeon), summing to 5.0 min.", "Our DFT code, r²SCAN relaxation in a fixed cell, 3 runs (spin-polarised, cell with vacuum, 7 steps): from 5.1 min (48 atoms, 35 k-points) to 10 min (48 atoms, 28 k-points) on 16 vCPUs (AMD EPYC), summing to 23 min.", "Our DFT code, r²SCAN relaxation in a fixed cell (72 atoms, 16 k-points, spin-polarised, cell with vacuum, 7 steps): 27 min on 32 vCPUs (Intel Xeon).", "Our DFT code, r²SCAN single point, 7 runs (spin-polarised): from 94 s (24 atoms, 480 k-points) to 30 min (48 atoms, 60 k-points, cell with vacuum) on 16 vCPUs, summing to 93 min.", "Together these used 47 vCPU-hours.", "These runs were for 4 cuts of its faces together."]}}